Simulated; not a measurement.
{"formula": "Mg4Pd7Pt", "space_group": "P-1", "property": "plasma frequency and Fermi velocity", "method": {"name": "r²SCAN", "program": "The DFT code and BoltzTraP2 26.3.1", "known_error": "In our tests on 28 metals, its plasma frequencies missed the measured ones by 13% in the median and were mostly too high, most of all in the magnets Fe and FeSn, at 1.7 and 2.6 times the measured."}, "notes": ["BoltzTraP2 interpolated the bands from 13399 irreducible k-points. The sums over the Fermi surface are at 300 K, without spin–orbit coupling. The plasma frequency is Drude's, unscreened. All electrons are taken to have one mean free path λ, which isn't calculated. Correlations that make electrons heavier are left out."], "structure": {"cell": {"a": 5.537, "b": 6.221, "c": 6.262, "alpha": 73.07, "beta": 64.81, "gamma": 78.36}, "sites": [["Mg", "2i", 0.1011, 0.3138, 0.1902], ["Mg", "2i", 0.3371, 0.3123, 0.6547], ["Pd", "1a", 0, 0, 0], ["Pd", "2i", 0.1766, 0.6641, 0.3295], ["Pd", "2i", 0.2505, 0.9964, 0.5018], ["Pd", "2i", 0.389, 0.6557, 0.8412], ["Pt", "1d", 0.5, 0, 0]], "relaxed_in": "r²SCAN", "starting_structure": "a calculated one from the Alexandria database"}, "values": {"plasma_frequency_eV": 4.98, "rms_fermi_velocity_1e5_m_per_s": 6.03, "resistivity_times_mean_free_path_1e-16_ohm_m2": 12.6, "lowest_plasma_frequency_eV": 4.37, "highest_plasma_frequency_eV": 5.46, "resistivity_times_mean_free_path_along_best_axis_1e-16_ohm_m2": 10.8, "resistivity_times_mean_free_path_along_worst_axis_1e-16_ohm_m2": 15.7}, "ground_state": {"method": "r²SCAN", "program": "dft", "energy_above_hull_meV_per_atom": 63, "magnetic_order": "none"}, "notes_on_the_results": {"notes": ["The plasma frequency is 5.46 eV at 17° from [10−1], 5.04 at 13° from [111] and 4.37 at 15° from [1−10], with a root mean square of 4.98. On their own k-mesh, these sums have 0.40 states per eV and atom at the Fermi level.", "The resistivity times λ is 10.8 × 10⁻¹⁶ Ω m² at 16° from [10−1], 12.3 at 8° from [101] and 15.7 at 17° from the normal to the ac plane, with a harmonic mean of 12.6."]}, "run_times": {"this_property": ["r²SCAN single point with band energies, 29 runs (12 atoms, 252 k-points): from 20 s (bands at 320 k-points) to 68 s (bands at 894 k-points) on 16 vCPUs (Intel Xeon), summing to 22 min.", "BoltzTraP2, band interpolation and Boltzmann transport, 3 runs (12 atoms): from 7 s (5 bands, 226 irreducible k-points) to 20 s (6 bands, 1,756 irreducible k-points) on 4 vCPUs (AMD EPYC), summing to 35 s.", "BoltzTraP2, band interpolation and Boltzmann transport, 2 runs (12 atoms, 6 bands): 46 s (4,916 irreducible k-points) and 5.9 min (13,399 irreducible k-points) on 32 vCPUs.", "Together these used 9.4 vCPU-hours."]}}